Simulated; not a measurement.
{"formula": "Ba3Ga2O6", "space_group": "I4/mmm", "property": "Seebeck coefficient against doping and temperature", "of": {"carriers": "holes"}, "method": {"name": "Boltzmann equation at a constant relaxation time, on r²SCAN's bands with spin–orbit coupling", "program": "The DFT code and BoltzTraP2 26.3.1", "known_error": "In our only tests with gaps over 1 eV in r²SCAN, on three oxides and TiCoSb, whose gaps reach 2.2 eV, it fell short of all 14 measured coefficients, typically by a third. Our checks add no k-points between the lines that a note describes, so a value can occasionally be off by several times what they show, above all where many bands cross near an edge, as in a supercell."}, "notes": ["Each mass is that of one parabolic band with as many holes and the same conductivity or Seebeck coefficient.", "While one sign of carrier conducts, the coefficient depends on how the relaxation time changes with energy, and not on its length. The second set of values has scattering in proportion to the density of states, which in doped crystals missed measurements by more, nearly always falling short, and sometimes had the wrong sign.", "Doping only moves the Fermi level in the static crystal's bands, which is crude at 10²¹ per cm³. Phonon drag and polarons are left out, and whether the crystal can be so doped or so heated isn't calculated.", "The remaining notes are on the crystal's structure and ground state.", "The gap in r²SCAN is typically 20 to 30% too narrow, by our tests."], "caution": "Some of these results are doubtful; see the notes after them.", "values": {"net_doping_per_cm3": [1e+18, 1e+19, 1e+20, 1e+21], "seebeck_coefficient_microvolt_per_K": {"300 K": [596, 398, 210, 73], "600 K": [697, 499, 304, 134], "900 K": [752, 558, 362, 180]}, "seebeck_coefficient_with_scattering_by_density_of_states_microvolt_per_K": {"300 K": [538, 340, 147, 46], "600 K": [635, 437, 244, 91], "900 K": [648, 498, 303, 130]}, "seebeck_coefficient_by_axis_microvolt_per_K": {"a": {"300 K": [596, 398, 210, 73], "600 K": [697, 499, 304, 134], "900 K": [752, 558, 362, 180]}, "c": {"300 K": [null, null, null, 253], "600 K": [1002, 804, 600, 365], "900 K": [752, 817, 619, 395]}}, "conductivity_over_relaxation_time_1e18_per_ohm_m_s": {"300 K": [0.018, 0.18, 1.7, 13], "600 K": [0.015, 0.15, 1.4, 12], "900 K": [0.013, 0.13, 1.3, 12]}, "conductivity_over_relaxation_time_by_axis_1e18_per_ohm_m_s": {"a": {"300 K": [0.028, 0.28, 2.6, 19], "600 K": [0.022, 0.22, 2.1, 19], "900 K": [0.02, 0.2, 1.9, 18]}, "c": {"300 K": [null, null, null, 0.0077], "600 K": [1.3e-05, 0.00013, 0.0014, 0.028], "900 K": [5.1e-05, 0.00045, 0.0047, 0.068]}}, "undoped_seebeck_coefficient_microvolt_per_K": {"900 K": -498}, "undoped_seebeck_coefficient_with_scattering_by_density_of_states_microvolt_per_K": {"900 K": -780}, "undoped_seebeck_coefficient_by_axis_microvolt_per_K": {"a": {"900 K": -481}, "c": {"900 K": -785}}, "undoped_conductivity_over_relaxation_time_1e18_per_ohm_m_s": {"900 K": 0.0016}, "undoped_conductivity_over_relaxation_time_by_axis_1e18_per_ohm_m_s": {"a": {"900 K": 0.0023}, "c": {"900 K": 0.00027}}, "undoped_carriers_of_each_sign_per_cm3": {"900 K": 2.4e+16}, "fermi_level_below_the_valence_band_top_eV": {"300 K": [-0.12, -0.06, 0.0, 0.12], "600 K": [-0.3, -0.18, -0.06, 0.1], "900 K": [-0.5, -0.32, -0.14, 0.07]}, "conductivity_mass_in_electron_masses": {"300 K": [1.5, 1.5, 1.6, 2.2], "600 K": [1.9, 1.9, 2.0, 2.3], "900 K": [2.2, 2.2, 2.2, 2.4]}, "seebeck_mass_in_electron_masses": {"300 K": [2.2, 2.2, 2.3, 2.5], "600 K": [2.4, 2.4, 2.4, 2.6], "900 K": [2.6, 2.6, 2.6, 2.7]}, "highest_power_factor_over_relaxation_time_1e10_W_per_m_K2_s": {"300 K": 8.6, "600 K": 22, "900 K": 39}, "doping_at_that_power_factor_per_cm3": {"300 K": 3e+20, "600 K": 9e+20, "900 K": 1e+21}, "seebeck_coefficient_at_that_power_factor_microvolt_per_K": {"300 K": 142, "600 K": 138, "900 K": 180}, "gap_of_these_bands_eV": 1.38}, "structure": {"cell": {"a": 3.962, "c": 21.65}, "sites": [["Ba", "2a", 0, 0, 0], ["Ba", "4e", 0, 0, 0.182], ["Ga", "4e", 0, 0, 0.3947], ["O", "4e", 0, 0, 0.3084], ["O", "8g", 0, 0.5, 0.0873]], "relaxed_in": "r²SCAN", "starting_structure": "a calculated one from the Open Quantum Materials Database"}, "ground_state": {"method": "r²SCAN", "program": "dft", "energy_above_hull_meV_per_atom": 80, "magnetic_order": "none"}, "notes_on_the_results": {"notes": ["The bands have a gap of 1.38 eV, against a gap of 1.38 eV without spin–orbit coupling.", "Within 0.3 eV of their top, the valence bands have maxima at the zone-boundary point k = (0.5, 0.5, 0.5) (one valley) and at the zone-boundary point k = (0.5, 0.5, 0) (one valley, 0.05 eV lower). Here k is in the reciprocal axes of the conventional cell. Valleys with a barrier of under 15 meV between them count as one. Where two bands cross, the interpolation can make the crossing look like a valley.", "The sums count the calculated bands' states within 1.2 eV of the band edges, with BoltzTraP2's limit on the Fermi function's argument (fd._FD_XMAX) set to 60. For the second set, our script finds the mean squared velocity at each energy in bins of 0.005 meV, on up to eight randomly shifted k-meshes.", "BoltzTraP2 interpolated the bands from 444 k-points that symmetry leaves distinct, and misses further points near the edges by about 1 meV. The crystal's lattice planes lie up to 10.8 Å apart, so each k-point near a band edge was put on a line of 16 across the zone, at right angles to those planes. As a check, the sums were repeated with lines of half as many, and with a Fourier series that is smoother from one line to the next, each time with other random shifts. That changes the given tables of Seebeck coefficients and conductivities by 3% or less, with a coefficient's size taken as at least 86 μV/K and at most 500. Any that it changes by over 5%, or doesn't give, is null, as is an axis's coefficient wherever its conductivity is. So is any mass or power factor that rests on one, or itself changes by over 10%, or whose best doping isn't settled.", "At 900 K and light doping, the undoped crystal's own electrons and holes shrink the second set's values. Those values then hang on the gap.", "The undoped values hang on the gap, and the coefficient above all on the assumption that electrons and holes have the same relaxation time. At 900 K they hold only for a perfect crystal, since a real one's defects can outnumber so few carriers. At 300 and 600 K so few carriers cross the gap that they aren't given.", "The values without an axis are for grains of all orientations side by side. It can conduct under 5% as well along c as it does at best, so the coefficient there is of little use, and a few carriers of the other sign can set it.", "The highest power factor is sought among the dopings of 10¹⁷ to 10²¹ per cm³ that give the coefficient the carriers' own sign, and leave the Fermi level within 0.5 eV of the gap. At 900 K it is still rising at one of those limits."]}, "run_times": {"this_property": ["r²SCAN+SOC single point with band energies, 3 runs (11 atoms, 64 k-points): from 8 s (bands at 23 k-points) to 19 s (bands at 108 k-points) on 16 vCPUs (AMD EPYC), summing to 38 s.", "r²SCAN+SOC single point with band energies, 2 runs (11 atoms, 64 k-points, bands at 162 k-points): 2.7 min each on 4 vCPUs (Intel Xeon).", "BoltzTraP2, band interpolation and Boltzmann transport, 3 runs (11 atoms, 10 bands): from 12 s (246 irreducible k-points) to 18 s (444 irreducible k-points) on 4 vCPUs (Intel Xeon), summing to 44 s.", "BoltzTraP2, band interpolation and search for valleys (11 atoms, 10 bands, 126 irreducible k-points): 3 s on 4 vCPUs (AMD EPYC).", "Together these used 35 vCPU-minutes."]}}